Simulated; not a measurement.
{"formula": "Hf2IrAu3", "space_group": "P4mm", "property": "Mössbauer parameters", "of": {"nucleus": "193Ir"}, "method": {"name": "r²SCAN", "program": "dft", "known_error": "These runs use's own PAW data, which differ from the ground state's."}, "notes": ["Spin–orbit coupling is left out, which can move the gradients at and beside Hf, Ir and Au. In our tests it moved some heavy elements' by next to nothing, and Bi's in Bi₂Se₃ by over half."], "structure": {"cell": {"a": 3.516, "c": 8.68}, "sites": [["Hf", "1a", 0, 0, 0], ["Hf", "1b", 0.5, 0.5, 0.4788], ["Ir", "1a", 0, 0, 0.3321], ["Au", "1a", 0, 0, 0.6598], ["Au", "1b", 0.5, 0.5, 0.1556], ["Au", "1b", 0.5, 0.5, 0.8281]], "relaxed_in": "r²SCAN", "starting_structure": "a calculated one from the Open Quantum Materials Database"}, "values": {"sites": {"Ir": {"isomer_shift_mm_per_s": 0.23, "quadrupole_splitting_mm_per_s": -3.83, "Vzz_1e21_V_per_m2": -24.9, "asymmetry": 0, "Vzz_axis": "along c (along its bonds to Au and Hf)"}}}, "ground_state": {"method": "r²SCAN", "program": "dft", "energy_above_hull_meV_per_atom": 12, "magnetic_order": "none"}, "notes_on_the_results": {"notes": ["The parameters are for atoms at rest. Velocities are for the γ ray of 73 keV. The splitting has the sign of eQVzz, for the ground level's tabulated quadrupole moment Q of +751 mb (Stone, IAEA, INDC(NDS)-0833, 2021).", "By Löwdin's projections in the DFT code, Ir's d orbitals hold 8.14 electrons, and dxy + dx²−y² − (dxz + dyz)/2 − dz² is −0.03, with z along the axis of Vzz. These counts move charge from anions to cations, so they compare only between sites with like neighbours, and to about 0.03 electron. A positive imbalance makes Vzz more positive, but uneven p orbitals, which aren't counted, often outweigh it.", "The isomer shift is against Ir metal, from the density at the nucleus by a straight line that is fitted to the measured shifts of 7 sites. So few sites make the known error itself unsure, and five of them are complex ions, which we calculated in salts of our own choice."]}, "run_times": {"this_property": ["r²SCAN single point with electric field gradients (6 atoms, 3,888 k-points): 2.0 min on 4 vCPUs (Intel Xeon).", "r²SCAN single point with electric field gradients on a coarser k-mesh as a check (6 atoms, 1,620 k-points): 68 s on 4 vCPUs (Intel Xeon).", "r²SCAN single point (6 atoms, 784 k-points): 30 s on 4 vCPUs (AMD EPYC).", "Together these used 15 vCPU-minutes."]}}